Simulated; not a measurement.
{"formula": "Mg5Ag2Ga12", "space_group": "C2/m", "property": "plasma frequency and Fermi velocity", "method": {"name": "r²SCAN", "program": "The DFT code and BoltzTraP2 26.3.1", "known_error": "In our tests on 28 metals, its plasma frequencies missed the measured ones by 13% in the median and were mostly too high, most of all in the magnets Fe and FeSn, at 1.7 and 2.6 times the measured."}, "notes": ["BoltzTraP2 interpolated the bands from 9451 irreducible k-points. The sums over the Fermi surface are at 300 K, without spin–orbit coupling. The plasma frequency is Drude's, unscreened. All electrons are taken to have one mean free path λ, which isn't calculated. Correlations that make electrons heavier are left out."], "values": {"plasma_frequency_eV": 4.86, "rms_fermi_velocity_1e5_m_per_s": 7.4, "resistivity_times_mean_free_path_1e-16_ohm_m2": 16.3, "lowest_plasma_frequency_eV": 4.51, "highest_plasma_frequency_eV": 5.11, "resistivity_times_mean_free_path_along_best_axis_1e-16_ohm_m2": 15.0, "resistivity_times_mean_free_path_along_worst_axis_1e-16_ohm_m2": 19.1}, "structure": {"cell": {"a": 12.851, "b": 8.623, "c": 6.325, "beta": 91.7}, "sites": [["Mg", "2a", 0, 0, 0], ["Mg", "4i", 0.2745, 0, 0.9424], ["Mg", "4i", 0.3257, 0, 0.4652], ["Ag", "4h", 0, 0.266, 0.5], ["Ga", "4i", 0.1133, 0, 0.551], ["Ga", "4i", 0.4922, 0, 0.8001], ["Ga", "8j", 0.1366, 0.2452, 0.8215], ["Ga", "8j", 0.1607, 0.2049, 0.2348]], "relaxed_in": "r²SCAN", "starting_structure": "a calculated one from the Alexandria database"}, "ground_state": {"method": "r²SCAN", "program": "dft", "energy_above_hull_meV_per_atom": 87, "magnetic_order": "none"}, "notes_on_the_results": {"notes": ["The plasma frequency is 5.11 eV along b, 4.95 at 17° from the normal to the bc plane and 4.51 at 17° from c, with a root mean square of 4.86. On their own k-mesh, these sums have 0.30 states per eV and atom at the Fermi level.", "The resistivity times λ is 15.0 × 10⁻¹⁶ Ω m² along b, 15.5 at 13° from the normal to the bc plane and 19.1 at 13° from c, with a harmonic mean of 16.3."]}, "run_times": {"this_property": ["r²SCAN single point with band energies, 19 runs (19 atoms, 120 k-points): from 9 s (bands at 67 k-points) to 3.8 min (bands at 1,087 k-points) on 16 vCPUs, summing to 31 min.", "BoltzTraP2, band interpolation and Boltzmann transport, 4 runs (19 atoms): from 3 s (10 bands, 67 irreducible k-points) to 11 s (11 bands, 1,271 irreducible k-points) on 4 vCPUs (AMD EPYC), summing to 26 s.", "BoltzTraP2, band interpolation and Boltzmann transport, 2 runs (19 atoms, 11 bands): 29 s (3,263 irreducible k-points) and 3.9 min (9,451 irreducible k-points) on 32 vCPUs.", "Together these used 11 vCPU-hours."]}}